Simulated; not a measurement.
{"formula": "IrAl", "space_group": "Pm-3m", "property": "electron–phonon coupling and superconductivity", "method": {"name": "Harmonic phonons and their coupling to the electrons by linear response in r²SCAN, without spin–orbit coupling, and then the isotropic Eliashberg equations, with an assumed μ* of 0.13, the conventional value (arXiv:cond-mat/9604124), which we take at the phonons' root mean square energy", "program": "dft", "known_error": "In our tests on 39 superconductors it gave 0.3 to 5.5 times the measured transition temperature, and typically 1.3 times, on 20 its λ was typically 1.5 times the value inferred from experiment, and a few metals that hardly superconduct, or don't, got transitions of up to 12 K."}, "notes": ["The mesh of phonons stands for a supercell 13 Å wide. The electrons' smearing of 0.4 eV, with which the phonons were calculated, can hide a weak charge-density wave. For the sums over the Fermi surface, the phonons and their coupling were interpolated onto a much denser mesh.", "Spin–orbit coupling is left out, which may matter with Ir.", "A transition temperature of zero means that none was found down to 0.1 K."], "structure": {"cell": {"a": 2.993}, "sites": [["Ir", "1a", 0, 0, 0], ["Al", "1b", 0.5, 0.5, 0.5]], "relaxed_in": "r²SCAN", "starting_structure": "a calculated one from the Materials Project"}, "values": {"electron_phonon_coupling_lambda": 0.09, "lambda_by_the_element_that_moves": {"Ir": 0.08, "Al": 0.02}, "three_lowest_branches_share_of_lambda_percent": 83, "most_strongly_coupled_share_of_the_zone_that_gives_half_of_lambda_percent": 11, "superconducting_temperature_K": 0.0, "superconducting_temperature_at_other_mu_star_K": {"0.10": 0, "0.16": 0}, "superconducting_temperature_anisotropic_K": 0.0, "sommerfeld_coefficient_with_phonon_enhancement_mJ_per_K2_per_mol_of_formula_units": 0.93, "states_of_both_spins_at_fermi_level_per_eV_per_atom": 0.18, "plasma_energy_eV": 4.4, "root_mean_square_fermi_speed_1e6_m_per_s": 0.74, "coupling_weighted_logarithmic_mean_phonon_energy_meV": 15, "coupling_weighted_root_mean_square_phonon_energy_meV": 22, "lambda_times_mean_square_phonon_energy_meV2": 47, "phonon_energy_below_which_half_of_lambda_lies_meV": 15, "highest_phonon_energy_meV": 54}, "ground_state": {"method": "r²SCAN", "program": "dft", "energy_above_hull_meV_per_atom": 0, "magnetic_order": "none"}, "notes_on_the_results": {"notes": ["With an eighth of the points on the mesh for the Fermi surface, λ comes out 2% higher. The full mesh's density of states is within 3% of the converged one. The phonons' own mesh wasn't refined. At q = (0.5, 0, 0) and q = (0.5, 0.5, 0) in the reciprocal axes of the cell that is given, where a distortion would double the primitive cell, the phonons are merely interpolated, so an instability there could be missed."]}, "run_times": {"this_property": ["r²SCAN single point (2 atoms, 500 k-points): 4 s on 4 vCPUs (Intel Xeon).", "r²SCAN relaxation, 2 runs (2 atoms, 4 steps): 7 s (8,788 k-points) and 8 s (3,456 k-points) on 4 vCPUs (Intel Xeon).", "r²SCAN DFPT electron–phonon coupling with its ground state, Boltzmann resistivity and Eliashberg equations (2 atoms, 1,458 k-points, 54-point q-mesh, 27,648-point fine k- and q-mesh): 2.5 min on 16 vCPUs (AMD EPYC).", "Together these used 41 vCPU-minutes."]}}